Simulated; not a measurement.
{"reaction": "[Ge(OH)₅]⁻ + C₇H₆O₃ ⇌ [Ge(C₇H₄O₃)(OH)₃]⁻ + 2 H₂O", "what": "Exchange of hydroxide, oxide or water for C₇H₆O₃, to give Ge(IV) with 1 × salicylate, at a net charge of −1", "ligand": {"name": "salicylate", "as_a_neutral_molecule": "C₇H₆O₃", "SMILES_without_its_movable_protons,_and_with_its_donors_numbered": "[O-:1]c1ccccc1C([O-:2])=[O:3]"}, "about": "An equilibrium in water at 25 °C and infinite dilution, of the sort that decides what wet etches, cleans and polishes dissolve and keep in solution. A complex here has one central atom, and is given in its lowest form found, with whatever number of bound waters that has. Ions and ligands are crossed to fill series, so many of these species would really precipitate, polymerise or react further, or form too slowly to be seen, and none of that is considered.", "series": ["Exchange of hydroxide, oxide or water for C₇H₆O₃, to give M(IV) with 1 × salicylate, at a net charge of −1", "Exchange of hydroxide, oxide or water for L, with a charge of 0, to give Ge(IV) with 1 × L, at a net charge of −1", "Exchange of hydroxide, oxide or water for C₇H₆O₃, to give Ge(IV) with n × salicylate, at a net charge of −1", "Exchange of hydroxide, oxide or water for C₇H₆O₃, to give Ge(IV) with 1 × salicylate, at a net charge of q"], "method": {"solvent": "There are two models of the water, both inside a continuum. The fuller one gives each solute 12 explicit outer waters, beyond any that are bound to its centre. The other has no outer waters. The continuum has no hydrogen bonds, and hydrates small or highly charged ions too weakly, so without outer waters a reaction that neutralises charge is often too favourable by many powers of ten.", "structures": "The learned potential OrbMol-v2, with a cheap continuum and corrections from DFT, searched the number of bound waters, the donors, the protons' places, the shape and the conformation. The lowest forms were then relaxed in B3LYP-D4 by PySCF, in C-PCM water with SMD's radii, with def2-SVP on H to F, def2-TZVP on heavier atoms (less the main groups' f functions), and diffuse functions on N, chalcogens and halogens. They were ranked by their free energy in ωB97M-V, the main method, less 8 kJ/mol for each bound water, which is our estimate of its gain from outer waters. The lowest was given outer waters, as were any close second and any likely form with one or two more bound waters, which may last only among outer ones. The lowest of those was then taken, by that method and the potential's vibrations, or by DFT's own where those were in doubt. It's used in every method. The model with no outer waters uses the form from which that cluster was begun, which needn't be its own lowest. Except under its clusters, a species is described below as it is with no outer waters.", "outer_waters": "The learned potential searched about 250 arrangements of the outer waters on that form, and B3LYP-D4 relaxed the whole of the likeliest cluster in which the solute keeps its protons and ligands. Its vibrations are from one-sided differences of DFT's forces, less the potential's estimate of their anharmonic error. A solute X has the chemical potential of X(H₂O)₁₂, less that of (H₂O)₁₂ at a twelfth of the liquid's concentration. One minimum so stands for the liquid's many arrangements. Bound waters may come off as it relaxes, which leaves more than 12 outer ones, and those further ones are subtracted at water's own chemical potential. The solute's conformation isn't searched again among the waters, so it may keep an inner hydrogen bond that they would really open. A free ligand, or an ion with only water's ligands, usually has the mean of two or three independent searches. Any CCSD(T) value with outer waters is ωB97M-V's, plus what CCSD(T) changes in the reaction without them, in which each proton is for this counted as H₃O⁺ less H₂O. There is none if a species has another form among the waters.", "free_energies": "All methods share the terms for nuclear motion: a rigid rotor with B3LYP-D4's unscaled harmonic vibrations, from differences of its forces, with Grimme's free-rotor entropy for modes under about 100 cm⁻¹. Small imaginary wavenumbers, which waters' nearly free turns often give, count as real. The terms include the spin's multiplicity and the symmetry number, which for a complex and its clusters is that of its donors on the nearest ideal polyhedron, halved if it's chiral and its ligand isn't. A linear complex has the whole molecule's, if that is larger. Other forms, conformers and orbital degeneracy aren't counted. Solutes are at 1 mol/L, and water is the pure liquid.", "energies": "Final energies are single points by PySCF, in the def2-TZVPD basis with density fitting, in SMD's continuum of water at 25 °C, with SMD18's radii for Br and I and at least 2 Å for each metal. Elements past Kr have def2's scalar-relativistic core potentials, and there is no other relativity, no spin–orbit coupling and no counterpoise correction. The second continuum is C-PCM, with 1.2 times the van der Waals radii (1.32 Å for H, and at least 2.4 Å for metals) and no surface tensions. The values in a vacuum are on the same structures. There most ions with two or more negative charges don't bind their last electrons, which only the basis holds in. CCSD(T) is a composite estimate of its basis limit in a vacuum, with ωB97M-V's solvation energy added: Hartree–Fock in quadruple zeta, MP2's correlation extrapolated from triple and quadruple zeta (both by PySCF), and Psi4's DLPNO-CCSD(T) less its local MP2 in triple zeta, with its normal cut-offs, but for a tight one on pairs and looser ones on triples. The bases are jun-cc-pV(n+d)Z for H, B to F and Al to Cl, cc-pwCVnZ for the d block, and aug-cc-pwCVnZ less its highest diffuse shell for the heavier p block, with core potentials from Cu on. The d block's outer cores and the heavier p block's d shells are correlated, and other cores are frozen. On 14 small reactions of ours, the local approximation was 0.014 eV (0.6% of their mean size) from canonical CCSD(T) on average, and at most 0.04 eV (3%), and bound every complex a little too weakly.", "water": "With outer waters, a water molecule's chemical potential is the step from (H₂O)₁₂ to (H₂O)₁₃, by the means of about 16 searches of each. Without them, it's that of one molecule in the continuum, at 55.34 mol/L.", "properties": "Charges, spins and Wiberg's bond orders are of ωB97M-V's orbitals in SMD, in intrinsic atomic orbitals that are built on the free atoms' Hartree–Fock orbitals. The frontier levels are that calculation's too, where the lowest empty one is often a diffuse state, and the dipole is about the centre of mass.", "tests": "Of 464 species that were searched again with twice the starts, 13 came out over 14 kJ/mol lower with outer waters, which is 2.5 powers of ten in a constant, and 13 as much higher. The largest fall was 25 kJ/mol. Of 925 searches of outer waters on ions that had several, 1 ended over 25 kJ/mol above their middle one, or the lower of two. Such a stray is left out, but wouldn't be noticed in a complex with a ligand, which nearly always has only one. In 189 reactions with no outer waters, ωB97M-V/def2-QZVPPD was 2.9 kJ/mol from the main method on average (4.2% of their free energies' mean size). In 189 reactions with no outer waters, ωB97M-V by Psi4 was 0.9 kJ/mol from the main method on average (1.3% of their free energies' mean size).", "runs": "The runs below include those on rival forms, whose warnings needn't apply to the forms that are used."}, "results": [{"model": "with 12 outer waters", "equation": "[Ge(OH)₅]⁻ + C₇H₆O₃ ⇌ [Ge(C₇H₄O₃)(OH)₃]⁻ + 2 H₂O", "known_error": "We found too few measured constants of this sort to check it. As a rough guide, this is the check of our binding constants. Against 553 binding constants that were measured, or follow from measured constants, ωB97M-V's values with 12 outer waters were 2.5 powers of ten off on average (50% of their mean size), with a mean error of +1.8.", "scatter": "Independent searches of one solute's outer waters scatter by about 6 kJ/mol, which here is a standard deviation of about 1.3 in the value.", "log₁₀ K of exchange": {"ωB97M-V": 7.6, "PBE0-D3(BJ)": 7.4, "r²SCAN-D4": 6.8, "CCSD(T)": 8.6}, "agreement": "The 4 methods agree in sign, and span 1.8, or 24% of ωB97M-V's value. They share the structures and the model of the water, whose errors aren't in that spread."}, {"model": "with no outer waters", "equation": "[Ge(OH)₅]⁻ + C₇H₆O₃ ⇌ [Ge(C₇H₄O₃)(OH)₃]⁻ + 2 H₂O", "known_error": "We found too few measured constants of this sort to check it. As a rough guide, this is the check of our binding constants. Against 553 binding constants that were measured, or follow from measured constants, ωB97M-V's values with no outer waters were 9.3 powers of ten off on average (185% of their mean size), with a mean error of +9.3.", "log₁₀ K of exchange": {"ωB97M-V": 6.8, "PBE0-D3(BJ)": 6.5, "r²SCAN-D4": 5.7, "LC-ωPBE-D3(BJ)": 7.5, "CCSD(T)": 7.7}, "agreement": "The 5 methods agree in sign, and span 2.0, or 29% of ωB97M-V's value. They share the structures and the model of the water, whose errors aren't in that spread.", "in_another_continuum": {"ωB97M-V in C-PCM": 7.7}}], "species": [{"species": "[Ge(OH)₅]⁻", "spin": "singlet", "coordination_number": 5, "shape": "trigonal bipyramidal", "bonds_to_the_centre": [{"donor": "OH", "B3LYP-D4_lengths_Å": [1.829, 1.829, 1.833, 1.875, 1.911], "ωB97M-V_bond_orders": [0.68, 0.67, 0.67, 0.6, 0.57]}], "ωB97M-V_charges_e": {"Ge": 1.7, "OH, on average": -0.54}, "most_positive_proton": {"on": "O", "ωB97M-V_charge_e": 0.395, "B3LYP-D4_bond_length_Å": 0.97}, "ωB97M-V_levels_eV": {"highest filled": -10.426, "lowest empty": 0.683}, "ωB97M-V_dipole_D": 5.75, "CCSD_T1_diagnostic": 0.0137, "B3LYP-D4_symmetric_stretch_of_the_bonds_to_the_centre_cm⁻¹": 607, "symmetry_number": 6, "searched": {"relaxations by the learned potential": 264, "constitutions ranked by DFT": 7}, "its_clusters_with_outer_waters": [{"hydrogen_bonds_given_to_the_outer_waters": 5, "hydrogen_bonds_taken_from_them": 7, "ωB97M-V_charge_on_them_e": -0.33, "B3LYP-D4_bonds_to_the_centre_Å": {"OH": [1.814, 1.826, 1.83, 1.887, 1.918]}}, {"hydrogen_bonds_given_to_the_outer_waters": 3, "hydrogen_bonds_taken_from_them": 6, "ωB97M-V_charge_on_them_e": -0.33, "B3LYP-D4_bonds_to_the_centre_Å": {"OH": [1.812, 1.829, 1.837, 1.879, 1.902]}}, {"hydrogen_bonds_given_to_the_outer_waters": 5, "hydrogen_bonds_taken_from_them": 6, "ωB97M-V_charge_on_them_e": -0.28, "B3LYP-D4_bonds_to_the_centre_Å": {"OH": [1.824, 1.827, 1.827, 1.871, 1.932]}}]}, {"species": "C₇H₆O₃", "spin": "singlet", "the_ligands'_movable_protons_are_on": {"phenolic O": 1, "carboxyl O": 1}, "most_positive_proton": {"on": "O", "ωB97M-V_charge_e": 0.435, "B3LYP-D4_bond_length_Å": 0.976}, "ωB97M-V_most_negative_donor's_charge_e": -0.59, "ωB97M-V_levels_eV": {"highest filled": -8.823, "lowest empty": 0.393}, "ωB97M-V_dipole_D": 3.48, "CCSD_T1_diagnostic": 0.0147, "symmetry_number": 1, "searched": {"relaxations by the learned potential": 176, "constitutions ranked by DFT": 2}, "its_clusters_with_outer_waters": [{"hydrogen_bonds_given_to_the_outer_waters": 1, "hydrogen_bonds_taken_from_them": 3, "ωB97M-V_charge_on_them_e": -0.01}, {"hydrogen_bonds_given_to_the_outer_waters": 1, "hydrogen_bonds_taken_from_them": 3, "ωB97M-V_charge_on_them_e": 0.0}, {"hydrogen_bonds_given_to_the_outer_waters": 1, "hydrogen_bonds_taken_from_them": 4, "ωB97M-V_charge_on_them_e": -0.02}]}, {"species": "[Ge(C₇H₄O₃)(OH)₃]⁻", "spin": "singlet", "coordination_number": 5, "shape": "trigonal bipyramidal", "opposite_each_other": ["OH and carboxyl O of C₇H₄O₃"], "bonds_to_the_centre": [{"donor": "phenolic O of C₇H₄O₃", "B3LYP-D4_lengths_Å": [1.838], "ωB97M-V_bond_orders": [0.6]}, {"donor": "carboxyl O of C₇H₄O₃", "B3LYP-D4_lengths_Å": [1.947], "ωB97M-V_bond_orders": [0.46]}, {"donor": "OH", "B3LYP-D4_lengths_Å": [1.803, 1.808, 1.854], "ωB97M-V_bond_orders": [0.72, 0.71, 0.64]}], "ωB97M-V_charges_e": {"Ge": 1.73, "C₇H₄O₃": -1.22, "OH, on average": -0.5}, "most_positive_proton": {"on": "O", "ωB97M-V_charge_e": 0.404, "B3LYP-D4_bond_length_Å": 0.97}, "ωB97M-V_levels_eV": {"highest filled": -8.638, "lowest empty": 0.735}, "ωB97M-V_dipole_D": 10.51, "CCSD_T1_diagnostic": 0.0147, "symmetry_number": 1, "searched": {"relaxations by the learned potential": 220, "constitutions ranked by DFT": 24}, "B3LYP-D4_harmonic_wavenumbers_cm⁻¹": "32 55 98 123 139 206 232 246 255 271 289 295 302 322 367 378 437 449 488 543 562 601 630 662 675 688 718 781 820 856 886 897 902 950 964 996 1026 1056 1115 1150 1169 1251 1269 1368 1374 1486 1498 1611 1626 1659 3183 3196 3203 3213 3784 3788 3801", "B3LYP-D4_atoms_Å": "Ge 0.000 0.000 0.000; O -1.587 0.259 0.889; C -1.831 1.118 1.899; C -2.978 0.860 2.675; C -3.316 1.687 3.740; C -2.517 2.797 4.060; C -1.390 3.061 3.292; C -1.026 2.241 2.205; C 0.172 2.609 1.403; O 0.533 1.824 0.425; O 0.806 3.648 1.634; H -3.588 -0.008 2.419; H -4.208 1.465 4.331; H -2.778 3.445 4.898; H -0.761 3.923 3.519; O -0.559 -1.683 -0.542; O 0.245 0.517 -1.710; O 1.394 -0.538 1.018; H -0.984 -2.164 0.184; H 0.035 -0.226 -2.297; H 1.468 -1.504 0.975", "its_clusters_with_outer_waters": [{"hydrogen_bonds_given_to_the_outer_waters": 3, "hydrogen_bonds_taken_from_them": 7, "ωB97M-V_charge_on_them_e": -0.26, "B3LYP-D4_bonds_to_the_centre_Å": {"phenolic O of C₇H₄O₃": [1.837], "carboxyl O of C₇H₄O₃": [1.958], "OH": [1.791, 1.803, 1.858]}}], "the_first_cluster's_B3LYP-D4_atoms_Å": "Ge 0.000 0.000 0.000; O -1.415 0.566 1.026; C -1.334 1.422 2.065; C -2.325 1.306 3.057; C -2.317 2.144 4.167; C -1.320 3.122 4.317; C -0.347 3.251 3.334; C -0.334 2.415 2.199; C 0.708 2.616 1.168; O 0.773 1.791 0.175; O 1.511 3.573 1.235; H -3.092 0.539 2.935; H -3.093 2.033 4.929; H -1.312 3.776 5.191; H 0.430 4.010 3.426; O -0.841 -1.638 -0.250; O 0.176 0.320 -1.754; O 1.403 -0.599 0.960; H -0.986 -2.082 0.617; H -0.049 -0.451 -2.330; H 1.442 -1.586 1.021; O 2.858 1.023 -2.259; H 1.906 0.807 -2.137; H 3.308 0.490 -1.568; O 3.415 3.394 -0.838; H 2.701 3.479 -0.166; H 3.155 2.616 -1.384; O 4.512 -2.746 1.084; H 4.420 -1.828 0.722; H 4.893 -2.632 1.968; O -0.380 -1.744 -3.537; H -1.303 -1.856 -3.215; H 0.113 -2.441 -3.060; O -2.787 -1.831 -2.119; H -3.227 -2.689 -2.031; H -2.161 -1.778 -1.350; O 5.065 2.047 0.952; H 4.582 2.585 0.278; H 4.614 2.285 1.791; O 3.416 2.787 3.105; H 3.615 3.393 3.835; H 2.748 3.246 2.550; O 1.816 -3.321 1.115; H 2.797 -3.208 1.151; H 1.598 -3.527 0.180; O 0.714 -3.473 -1.474; H 0.207 -4.295 -1.547; H 0.100 -2.825 -1.033; O -0.745 -2.940 2.215; H 0.181 -3.185 2.003; H -1.210 -3.784 2.320; O 2.179 0.258 3.504; H 2.607 1.132 3.401; H 1.883 0.013 2.601; O 3.948 -0.291 0.008; H 4.377 0.503 0.414; H 3.029 -0.306 0.371"}], "run_times": ["a search by a learned potential (OrbMol-v2, with a cheap continuum), with single points by B3LYP-D4 in C-PCM water in PySCF, 3 runs (3 to 16 atoms): 18 to 310 s each on 8 vCPUs (AMD EPYC, Intel Xeon).", "relaxation of the likeliest forms by B3LYP-D4 in C-PCM water, in PySCF, 2 runs (3 to 11 atoms): 17 to 216 s each on 4 vCPUs (AMD EPYC).", "a search by a learned potential (OrbMol-v2, with a cheap continuum), with single points and forces by B3LYP-D4 in C-PCM water in PySCF (14 atoms): 85 s on 8 vCPUs (Intel Xeon).", "relaxation of the likeliest forms by B3LYP-D4 in C-PCM water, in PySCF, 2 runs (14 to 16 atoms): 85 to 195 s each on 8 vCPUs (AMD EPYC, Intel Xeon).", "vibrations by B3LYP-D4 in C-PCM water, in PySCF, 3 runs (3 to 11 atoms): 5 to 200 s each on 4 vCPUs (AMD EPYC).", "def2-TZVPD single points in PySCF, in four functionals in SMD water, and in ωB97M-V also in C-PCM and a vacuum, 7 runs (3 to 21 atoms): 11 to 825 s each on 4 vCPUs (AMD EPYC, Intel Xeon).", "a search for forms with more bound waters by a learned potential (OrbMol-v2, with a cheap continuum), with single points by B3LYP-D4 in C-PCM water in PySCF, 2 runs (14 to 27 atoms): 29 to 149 s each on 8 vCPUs (AMD EPYC).", "a search of outer waters by a learned potential (OrbMol-v2, with a cheap continuum), 8 runs (47 to 60 atoms): 559 to 1,346 s each on 32 vCPUs (AMD EPYC, Intel Xeon).", "relaxation with outer waters by B3LYP-D4 in C-PCM water, in PySCF, 7 runs (47 to 57 atoms): 436 to 1,709 s each on 16 vCPUs (AMD EPYC).", "vibrations with outer waters by B3LYP-D4 in C-PCM water, in PySCF, 15 runs (47 to 57 atoms): 1,013 to 3,681 s each on 32 vCPUs (AMD EPYC, Intel Xeon).", "def2-TZVPD single points in PySCF, in three functionals in SMD water, 6 runs (47 to 52 atoms): 666 to 1,363 s each on 16 vCPUs (AMD EPYC, Intel Xeon).", "vibrations by B3LYP-D4 in C-PCM water, in PySCF, 3 runs (16 to 24 atoms): 162 to 770 s each on 16 vCPUs (AMD EPYC, Intel Xeon).", "a search by a learned potential (OrbMol-v2, with a cheap continuum), with single points and forces by B3LYP-D4 in C-PCM water in PySCF (27 atoms): 750 s on 16 vCPUs (AMD EPYC).", "relaxation of the likeliest forms by B3LYP-D4 in C-PCM water, in PySCF (27 atoms): 1,020 s on 16 vCPUs (AMD EPYC).", "def2-TZVPD single points in PySCF, in four functionals in SMD water, and in ωB97M-V also in C-PCM and a vacuum, 3 runs (24 atoms): 705 to 967 s each on 8 vCPUs (AMD EPYC).", "relaxation with outer waters by B3LYP-D4 in C-PCM water, in PySCF (60 atoms): 849 s on 32 vCPUs (AMD EPYC).", "def2-TZVPD single points in PySCF, in three functionals in SMD water, 2 runs (57 to 60 atoms): 1,603 to 1,799 s each on 32 vCPUs (AMD EPYC)."]}